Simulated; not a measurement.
{"formula": "Ti2Mn2RhIrSi2", "space_group": "P-4m2", "property": "Mössbauer parameters", "of": {"nucleus": "193Ir"}, "method": {"name": "r²SCAN", "program": "dft", "known_error": "These runs use's own PAW data, which differ from the ground state's."}, "notes": ["Spin–orbit coupling is left out, which can move the gradients at and beside Ir. In our tests it moved some heavy elements' by next to nothing, and Bi's in Bi₂Se₃ by over half.", "The remaining notes are on the crystal's structure and ground state.", "In an intermetallic compound, boride, carbide or silicide of a transition metal, the gap in r²SCAN can be too wide as well as too narrow."], "structure": {"cell": {"a": 4.149, "c": 5.868}, "sites": [["Ti", "2g", 0, 0.5, 0.2479], ["Mn", "1a", 0, 0, 0], ["Mn", "1c", 0.5, 0.5, 0.5], ["Rh", "1b", 0.5, 0.5, 0], ["Ir", "1d", 0, 0, 0.5], ["Si", "2g", 0, 0.5, 0.7499]], "relaxed_in": "r²SCAN", "starting_structure": "a calculated one from the Open Quantum Materials Database"}, "values": {"sites": {"Ir": {"isomer_shift_mm_per_s": 0.57, "quadrupole_splitting_mm_per_s": -0.09, "Vzz_1e21_V_per_m2": -0.57, "asymmetry": 0, "Vzz_axis": "along c"}}}, "ground_state": {"method": "r²SCAN", "program": "dft", "energy_above_hull_meV_per_atom": 73, "magnetic_order": "none"}, "notes_on_the_results": {"notes": ["The parameters are for atoms at rest. Velocities are for the γ ray of 73 keV. The splitting has the sign of eQVzz, for the ground level's tabulated quadrupole moment Q of +751 mb (Stone, IAEA, INDC(NDS)-0833, 2021).", "By Löwdin's projections in the DFT code, Ir's d orbitals hold 8.03 electrons, and dxy + dx²−y² − (dxz + dyz)/2 − dz² is −0.01, with z along the axis of Vzz. These counts move charge from anions to cations, so they compare only between sites with like neighbours, and to about 0.03 electron. A positive imbalance makes Vzz more positive, but uneven p orbitals, which aren't counted, often outweigh it.", "The isomer shift is against Ir metal, from the density at the nucleus by a straight line that is fitted to the measured shifts of 7 sites. So few sites make the known error itself unsure, and five of them are complex ions, which we calculated in salts of our own choice."]}, "run_times": {"this_property": ["r²SCAN single point with electric field gradients (8 atoms, 392 k-points): 13 s on 4 vCPUs (Intel Xeon).", "r²SCAN single point (8 atoms, 392 k-points): 21 s on 4 vCPUs (AMD EPYC).", "Together these used 2.3 vCPU-minutes."]}}